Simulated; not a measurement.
{"formula": "(NH4)2NaGaF6", "space_group": "Fm-3m", "property": "phonon spectrum", "method": {"name": "harmonic phonons by finite displacements in r²SCAN", "program": "Our DFT code for the forces and phonopy 4.13 for the interpolation, with our own scripts for the force constants and sums", "known_error": "In our tests of r²SCAN, 11 of 136 crystals with a measured structure had an imaginary mode, and in 7 crystals whose lowest mode was at 20i to 73i cm⁻¹, VASP's lay within 9 cm⁻¹ of it."}, "notes": ["The force constants are from frozen waves at 8 distinct wavevectors, on a superlattice that is at least 23 Å across.", "The LO–TO splitting is from Born charges and ε∞ found by perturbation theory in our DFT code with r²SCAN.", "The optical frequencies at Γ are without the shift of the longitudinal modes.", "The zone's boundary is listed only where a wave doubles the cell.", "The dispersion's lines are in the reciprocal axes of the conventional cell, and run from Γ up to the wave that doubles the primitive cell. At ζ = 0 the longitudinal modes have their shift for that direction.", "A negative frequency is an imaginary one.", "The remaining notes are on the crystal's structure and ground state.", "The gap in r²SCAN is typically 20 to 30% too narrow, by our tests."], "caution": "Some of these results are doubtful; see the notes after them.", "values": {"has_imaginary_modes": true, "most_imaginary_frequency_cm-1": -329, "most_imaginary_at": "Γ", "highest_frequency_cm-1": 3526, "optical_frequencies_at_gamma_cm-1": [-329, -329, -329, -305, -305, -305, 101, 101, 101, 174, 174, 174, 188, 188, 188, 189, 189, 189, 206, 206, 206, 269, 269, 269, 275, 275, 275, 375, 375, 486, 486, 486, 535, 1413, 1413, 1413, 1436, 1436, 1436, 1655, 1655, 1720, 1720, 3409, 3416, 3485, 3485, 3485, 3494, 3494, 3494], "highest_longitudinal_frequency_at_gamma_cm-1": 3522, "frequencies_at_zone_boundary_cm-1": {"L": [-327, -305, -289, -289, -277, -277, 64, 64, 86, 86, 113, 118, 155, 155, 160, 177, 177, 185, 194, 194, 200, 206, 206, 207, 269, 269, 282, 282, 306, 327, 390, 390, 480, 480, 532, 532, 1411, 1411, 1411, 1421, 1421, 1461, 1680, 1680, 1681, 1681, 3413, 3413, 3485, 3485, 3486, 3494, 3494, 3523], "X": [-314, -311, -311, -279, -279, -208, 67, 67, 70, 106, 106, 121, 158, 158, 161, 161, 162, 169, 178, 184, 184, 208, 208, 232, 266, 266, 288, 308, 308, 330, 379, 431, 492, 492, 494, 529, 1400, 1401, 1401, 1424, 1424, 1471, 1652, 1676, 1685, 1701, 3414, 3416, 3485, 3485, 3485, 3494, 3494, 3526]}, "dispersion_cm-1": {"(ζ, 0, 0)": {"ζ = 0": [-329, -329, -329, -305, -305, -305, 0, 0, 0, 101, 101, 101, 174, 174, 188, 188, 188, 189, 189, 189, 206, 206, 206, 230, 269, 269, 269, 275, 275, 337, 375, 375, 486, 486, 532, 535, 1413, 1413, 1413, 1436, 1436, 1461, 1655, 1655, 1720, 1720, 3409, 3416, 3485, 3485, 3485, 3494, 3494, 3522], "ζ = 1/2": [-322, -312, -312, -300, -300, -264, 48, 48, 88, 90, 105, 105, 158, 158, 175, 178, 178, 186, 191, 191, 196, 207, 207, 224, 267, 267, 279, 293, 293, 331, 377, 398, 488, 488, 518, 533, 1407, 1411, 1411, 1427, 1427, 1466, 1654, 1666, 1702, 1711, 3410, 3416, 3485, 3485, 3485, 3494, 3494, 3524], "ζ = 1": [-314, -311, -311, -279, -279, -208, 67, 67, 70, 106, 106, 121, 158, 158, 161, 161, 162, 169, 178, 184, 184, 208, 208, 232, 266, 266, 288, 308, 308, 330, 379, 431, 492, 492, 494, 529, 1400, 1401, 1401, 1424, 1424, 1471, 1652, 1676, 1685, 1701, 3414, 3416, 3485, 3485, 3485, 3494, 3494, 3526]}, "(ζ, ζ, 0)": {"ζ = 0": [-329, -329, -329, -305, -305, -305, 0, 0, 0, 101, 101, 101, 174, 174, 188, 188, 188, 189, 189, 189, 206, 206, 206, 230, 269, 269, 269, 275, 275, 337, 375, 375, 486, 486, 532, 535, 1413, 1413, 1413, 1436, 1436, 1461, 1655, 1655, 1720, 1720, 3409, 3416, 3485, 3485, 3485, 3494, 3494, 3522], "ζ = 1/2": [-322, -306, -297, -295, -272, -265, 63, 70, 88, 100, 103, 106, 155, 164, 166, 170, 172, 177, 192, 194, 195, 197, 207, 232, 268, 269, 277, 282, 311, 329, 390, 391, 480, 490, 523, 532, 1406, 1407, 1415, 1417, 1426, 1464, 1668, 1670, 1690, 1693, 3412, 3414, 3485, 3485, 3488, 3492, 3494, 3524], "ζ = 1": [-314, -311, -311, -279, -279, -208, 67, 67, 70, 106, 106, 121, 158, 158, 161, 161, 162, 169, 178, 184, 184, 208, 208, 232, 266, 266, 288, 308, 308, 330, 379, 431, 492, 492, 494, 529, 1400, 1401, 1401, 1424, 1424, 1471, 1652, 1676, 1685, 1701, 3414, 3416, 3485, 3485, 3485, 3494, 3494, 3526]}, "(ζ, ζ, ζ)": {"ζ = 0": [-329, -329, -329, -305, -305, -305, 0, 0, 0, 101, 101, 101, 174, 174, 188, 188, 188, 189, 189, 189, 206, 206, 206, 230, 269, 269, 269, 275, 275, 337, 375, 375, 486, 486, 532, 535, 1413, 1413, 1413, 1436, 1436, 1461, 1655, 1655, 1720, 1720, 3409, 3416, 3485, 3485, 3485, 3494, 3494, 3522], "ζ = 1/4": [-326, -308, -308, -305, -290, -290, 41, 41, 81, 96, 96, 107, 165, 165, 167, 183, 183, 187, 195, 195, 203, 203, 203, 226, 268, 268, 280, 280, 287, 334, 382, 382, 483, 483, 532, 534, 1412, 1412, 1412, 1430, 1430, 1461, 1660, 1660, 1707, 1707, 3410, 3415, 3485, 3485, 3486, 3494, 3494, 3523], "ζ = 1/2": [-327, -305, -289, -289, -277, -277, 64, 64, 86, 86, 113, 118, 155, 155, 160, 177, 177, 185, 194, 194, 200, 206, 206, 207, 269, 269, 282, 282, 306, 327, 390, 390, 480, 480, 532, 532, 1411, 1411, 1411, 1421, 1421, 1461, 1680, 1680, 1681, 1681, 3413, 3413, 3485, 3485, 3486, 3494, 3494, 3523]}}, "density_of_states": {"bin_width_cm-1": 200, "percent_of_modes": [28, 19, 8, 0, 0, 0, 0, 11, 7, 0, 0, 0, 0, 0, 0, 0, 0, 15], "percent_imaginary": 11.1}, "mean_frequency_cm-1": null, "zero_point_energy_meV_per_atom": null, "vibrational_entropy_J_per_K_mol_atoms": null, "isochoric_heat_capacity_J_per_K_mol_atoms": null}, "structure": {"cell": {"a": 8.467}, "sites": [["Na", "4a", 0, 0, 0], ["Ga", "4b", 0.5, 0.5, 0.5], ["N", "8c", 0.25, 0.25, 0.25], ["H", "32f", 0.3195, 0.3195, 0.3195], ["F", "24e", 0.2762, 0, 0]], "relaxed_in": "r²SCAN", "starting_structure": "a calculated one from the Materials Project"}, "ground_state": {"method": "r²SCAN", "program": "our DFT code", "energy_above_hull_meV_per_atom": 0, "magnetic_order": "none"}, "notes_on_the_results": {"notes": ["There are imaginary modes at 8 of the 8 wavevectors that were calculated. The lowest calculated mode is 329i cm⁻¹ at Γ. It has 96% of its kinetic energy on H. H moves furthest. So the crystal would distort at 0 K, unless zero-point motion prevents it. Heat can make such a structure stable, which harmonic phonons can't show.", "The sums over the modes don't count as values, since they need every mode to be real. With every imaginary mode, which is 11.1% of all, taken as a real one of the same size, the sums over the zone give a mean frequency of 965 cm⁻¹, a zero-point energy of 179.4 meV per atom, and at 298 K an entropy of 16.9 and a heat capacity of 14.6 J/(K·mol of atoms). The lowest gap in the spectrum runs from 121 to 154 cm⁻¹."]}, "run_times": {"this_property": ["Our DFT code, r²SCAN single point, 7 runs (18 atoms, 4×4×4 k-mesh): 7 to 15 s each on 4 vCPUs (AMD EPYC), summing to 87 s.", "Our DFT code, r²SCAN single point, 56 runs: from 7 s (36 atoms, 32 k-points) to 21 s (72 atoms, 16 k-points) on 16 vCPUs (AMD EPYC), summing to 13 min.", "Our DFT code, r²SCAN DFPT permittivity and Born charges with their ground state (18 atoms, 4×4×4 k-mesh, further k-points of its own for the field's response): 13 s on 4 vCPUs (AMD EPYC).", "phonopy, phonon spectrum and thermal properties from given force constants (18 atoms): 10 s on 4 vCPUs (Intel Xeon).", "phonopy, phonon density of states from given force constants (18 atoms): 6 s on 4 vCPUs (Intel Xeon).", "phonopy, phonon dispersion from given force constants (18 atoms): 2 s on 4 vCPUs (Intel Xeon).", "Together these used 3.7 vCPU-hours."]}}